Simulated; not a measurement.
{"material": "amorphous SiO₂/largely crystalline HfO₂ with an oxide layer of 75% Lu and 25% Ba", "family": "dipole layers between amorphous silica and largely crystalline hafnia", "design": {"dopant": "Lu", "codopant": "Ba", "share": 25}, "added_cations_1e14_per_cm2": {"Ba": 1.81, "Lu": 5.44}, "method": "Learned potentials made this structure. NEP89 quenched the two films, and PET-MAD relaxed them, and then, with every mass set to 25 u, melted the middle of the stack at 5000 K, held it at 3200 K for 4.5 ps, cooled it to 1400 K in 9 ps and then to 100 K, and relaxed it. r²SCAN at 500 eV (PAW, Γ point, dipole correction) then relaxed it for up to 12 steps, towards 0.12 eV/Å. Atoms tagged 0 stayed where the potentials put them, and those tagged 2 moved as one body. The undoped stacks' and crystalline oxides' values were calculated beforehand in the DFT code, with the same PAW files. A threshold shift is the vacuum step of a blank, which is the same stack with a layer of HfO₂, less this stack's.", "check_against_measurements": "This method missed its check: for six elements, differences between mean shifts were 0.32 V off, where 0.25 was allowed and predicting no change gives 0.44. That supports a large change's direction, and not its size. The other quantities are unchecked. No measured shift was compared for Ba. No measured shift was compared for Lu.", "limits": "There is no silicon channel, gate metal or fixed charge, and the layer was put at the interface by hand. The potentials have no explicit long-range electrostatics. PET-MAD's energies favour large dipoles more than r²SCAN's do, so it probably exaggerates differences between layers. The slab's free faces can set its gap. The melt's height is fixed by an assumed volume for each oxide, which the added thickness mostly repeats.", "note": "This is one small glass. Its step scatters from glass to glass by 0.6 to 1.2 V, depending on the layer, so only the mean of many is a prediction. A state's shares are as the DFT code divides it among the atoms, and another division would give other shares.", "zero_of_the_shifts": "The blank only adds HfO₂ to HfO₂, which should shift nothing, yet its vacuum step lies 0.26 ± 0.05 V from that of the stack with no layer, for an unknown cause. So the zero of these shifts is unsure by about that much, and those from the blank were mostly more negative than the measured ones.", "threshold_shift_of_all_cells_V": {"mean": -0.548, "standard_error": 0.073, "cells": 128, "mean_from_the_stack_with_no_layer": -0.284}, "r2SCAN": {"vacuum_step_hafnia_less_silica_eV": -0.487, "slab_gap_eV": 4.15, "highest_filled_state_shares": {"Si": 0.0, "O": 0.8, "Hf": 0.01, "Ba": 0.0, "Lu": 0.18}, "lowest_empty_state_shares": {"Si": 0.0, "O": 0.4, "Hf": 0.6, "Ba": 0.0, "Lu": 0.0}, "threshold_shift_V": -0.886, "largest_force_left_eV_per_angstrom": 0.117, "dopants": {"Ba": {"effective_coordination_number": 4.25, "oxygen_bond_angstrom": 2.658, "share_of_its_oxygens_on_Si": 0.56, "share_of_its_oxygens_on_Hf": 0.33}, "Lu": {"effective_coordination_number": 5.0, "oxygen_bond_angstrom": 2.181, "share_of_its_oxygens_on_Si": 0.54, "share_of_its_oxygens_on_Hf": 0.46}}, "Si_O_Si_bridges": 41, "oxygens_on_one_Si": 14, "O_O_bonds": 0}, "structure_from_the_learned_potentials": {"cell_angstrom": [10.5, 10.5, 29.0], "elements": "Si Si Si O Si O Si O O O O Si Si Si Si O O Si O Si Si O O Si O Si O O Si O O Si O Si O Si Si O Si Si Si O O O O O O O O Si O O O O Si O O O O O O O O O O O O O O O O O O Hf Hf O O O O O O O O O Hf O O O O O O O O Hf O O O Hf O Hf O O Hf O Hf Hf Hf O O O Hf O O Hf Hf O O Hf O O Hf Hf O O O Hf Hf O O Hf Hf O Hf O O O O Hf Hf O O Hf O O O O Ba O O O Lu Lu O Ba O O Lu O O Lu Lu O Lu", "tags": "1011110001110111010111011010011010000100011100000101010010010000010101112111121121112221222121112212112211222222221122221121211112112121121212211111111111111111111", "positions_angstrom": [[3.235, 5.477, 11.078], [4.583, 10.281, 6.103], [5.93, 4.92, 12.23], [10.308, 0.12, 11.913], [9.674, 9.101, 11.734], [8.388, 4.0, 10.056], [7.96, 3.932, 8.489], [3.571, 0.845, 5.346], [2.392, 4.998, 7.608], [1.397, 8.435, 16.312], [5.875, 6.942, 9.592], [8.654, 5.173, 11.167], [2.43, 1.911, 5.862], [3.492, 0.467, 11.393], [4.675, 2.947, 10.494], [3.006, 0.634, 9.82], [4.439, 0.126, 7.706], [2.345, 1.378, 14.04], [9.932, 1.533, 7.362], [1.722, 3.899, 15.329], [8.898, 0.816, 11.395], [4.627, 5.904, 11.888], [4.771, 2.489, 8.884], [2.114, 9.083, 15.024], [5.894, 3.817, 11.016], [3.667, 1.329, 8.508], [3.144, 6.313, 9.695], [2.744, 3.464, 5.434], [8.448, 7.494, 6.66], [8.114, 9.817, 11.588], [4.072, 9.493, 11.715], [3.612, 7.319, 6.39], [2.167, 6.061, 12.116], [7.721, 10.218, 5.922], [0.664, 5.128, 5.742], [2.115, 6.365, 8.439], [6.062, 6.389, 8.129], [8.985, 1.319, 14.954], [2.249, 4.91, 5.983], [8.604, 1.15, 8.215], [9.87, 1.815, 5.758], [3.335, 3.864, 10.761], [10.239, 8.658, 10.255], [8.874, 6.497, 10.241], [9.361, 3.34, 5.42], [0.924, 1.578, 5.293], [7.606, 2.42, 8.03], [9.434, 7.773, 7.938], [8.337, 8.736, 5.62], [9.932, 7.332, 9.395], [4.711, 6.505, 7.269], [4.729, 1.562, 11.375], [7.852, 10.403, 7.534], [8.444, 2.086, 12.179], [9.651, 4.77, 6.164], [9.295, 4.494, 7.737], [0.689, 6.383, 9.135], [6.132, 10.405, 5.577], [3.072, 6.178, 5.334], [9.794, 4.83, 12.267], [4.128, 8.732, 5.804], [7.008, 7.414, 7.354], [8.808, 6.131, 5.83], [6.715, 4.896, 8.118], [2.352, 7.602, 7.4], [1.639, 0.149, 14.839], [8.712, 0.802, 5.178], [3.73, 9.039, 14.885], [2.51, 1.845, 7.489], [8.876, 0.928, 9.761], [7.355, 5.612, 12.037], [1.745, 3.108, 16.714], [8.648, 1.758, 23.748], [0.678, 8.851, 18.089], [8.781, 0.008, 19.643], [6.635, 6.856, 19.39], [3.802, 1.776, 14.585], [8.618, 3.509, 21.794], [2.115, 1.915, 19.661], [7.53, 9.06, 19.145], [0.964, 8.744, 23.822], [6.724, 3.56, 19.26], [9.571, 5.29, 20.189], [4.423, 3.545, 18.056], [4.772, 5.246, 22.278], [8.652, 8.75, 23.758], [8.615, 10.497, 21.802], [4.402, 6.924, 18.167], [5.892, 3.5, 21.982], [3.402, 1.751, 23.76], [8.621, 7.008, 21.792], [3.051, 4.656, 14.927], [0.648, 7.002, 21.992], [3.175, 3.611, 19.693], [5.789, 7.647, 13.776], [4.873, 10.466, 18.23], [3.404, 8.741, 23.748], [7.362, 6.999, 23.374], [4.579, 1.713, 20.147], [10.028, 5.254, 22.279], [9.953, 10.482, 18.0], [4.513, 8.769, 20.162], [7.357, 3.504, 23.374], [3.369, 6.98, 21.8], [8.712, 3.579, 19.585], [5.696, 1.884, 18.424], [10.028, 8.749, 22.291], [3.363, 0.003, 21.803], [3.364, 3.49, 21.794], [3.402, 5.237, 23.754], [10.029, 1.752, 22.286], [0.961, 1.752, 23.816], [0.959, 5.252, 23.812], [7.36, 0.001, 23.382], [5.736, 8.533, 18.443], [6.098, 2.063, 16.425], [0.64, 3.502, 21.996], [2.113, 10.498, 23.391], [6.213, 8.747, 23.806], [0.642, 10.499, 22.008], [8.662, 7.038, 19.517], [5.866, 5.257, 18.42], [6.207, 5.25, 23.803], [9.877, 8.734, 20.104], [8.649, 5.258, 23.745], [9.41, 5.377, 16.579], [3.168, 6.853, 19.726], [4.585, 5.198, 20.179], [2.054, 10.477, 18.01], [2.112, 6.994, 23.385], [6.648, 6.81, 15.292], [8.034, 5.366, 18.083], [4.772, 1.751, 22.284], [9.98, 7.118, 17.931], [6.21, 1.757, 23.807], [9.758, 1.834, 20.146], [6.376, 8.32, 16.529], [4.78, 8.745, 22.281], [3.262, 10.489, 19.59], [5.887, 0.001, 21.997], [8.621, 6.656, 15.33], [2.112, 3.498, 23.383], [5.894, 6.996, 21.983], [2.07, 5.221, 19.435], [1.302, 2.703, 14.157], [9.685, 3.303, 17.837], [5.843, 10.37, 14.729], [2.41, 0.969, 12.458], [2.047, 8.502, 19.531], [7.611, 1.304, 18.607], [0.453, 6.398, 13.361], [9.505, 2.948, 13.789], [5.805, 4.378, 13.717], [6.17, 9.218, 9.906], [9.697, 7.933, 12.765], [5.816, 5.337, 16.384], [8.239, 2.194, 16.556], [0.479, 4.983, 15.16], [1.759, 8.083, 13.779], [0.825, 1.75, 18.021], [4.806, 3.602, 15.384], [8.507, 3.96, 15.449], [3.796, 7.778, 13.045]]}, "structure_after_r2SCAN": {"cell_angstrom": [10.5, 10.5, 29.0], "elements": "Si Si Si O Si O Si O O O O Si Si Si Si O O Si O Si Si O O Si O Si O O Si O O Si O Si O Si Si O Si Si Si O O O O O O O O Si O O O O Si O O O O O O O O O O O O O O O O O O Hf Hf O O O O O O O O O Hf O O O O O O O O Hf O O O Hf O Hf O O Hf O Hf Hf Hf O O O Hf O O Hf Hf O O Hf O O Hf Hf O O O Hf Hf O O Hf Hf O Hf O O O O Hf Hf O O Hf O O O O Ba O O O Lu Lu O Ba O O Lu O O Lu Lu O Lu", "tags": "1011110001110111010111011010011010000100011100000101010010010000010101112111121121112221222121112212112211222222221122221121211112112121121212211111111111111111111", "positions_angstrom": [[3.158, 5.428, 11.086], [4.583, 10.281, 6.103], [5.921, 4.986, 12.193], [10.24, 0.13, 11.919], [9.63, 9.096, 11.74], [8.376, 3.983, 10.053], [7.96, 3.932, 8.489], [3.571, 0.845, 5.346], [2.392, 4.998, 7.608], [1.457, 8.376, 16.18], [5.862, 6.935, 9.59], [8.65, 5.165, 11.149], [2.43, 1.911, 5.862], [3.487, 0.47, 11.368], [4.666, 2.943, 10.495], [2.985, 0.637, 9.804], [4.439, 0.126, 7.706], [2.426, 1.382, 14.016], [9.932, 1.533, 7.362], [1.849, 3.883, 15.361], [8.827, 0.785, 11.364], [4.565, 5.874, 11.858], [4.771, 2.489, 8.884], [2.149, 9.073, 14.911], [5.87, 3.808, 11.06], [3.667, 1.329, 8.508], [3.116, 6.295, 9.713], [2.744, 3.464, 5.434], [8.448, 7.494, 6.66], [8.063, 9.788, 11.556], [4.072, 9.499, 11.661], [3.612, 7.319, 6.39], [2.078, 5.968, 12.125], [7.721, 10.218, 5.922], [0.664, 5.128, 5.742], [2.115, 6.365, 8.439], [6.062, 6.389, 8.129], [8.946, 1.088, 14.674], [2.249, 4.91, 5.983], [8.604, 1.15, 8.215], [9.87, 1.815, 5.758], [3.303, 3.824, 10.745], [10.234, 8.65, 10.275], [8.889, 6.472, 10.213], [9.361, 3.34, 5.42], [0.924, 1.578, 5.293], [7.606, 2.42, 8.03], [9.434, 7.773, 7.938], [8.337, 8.736, 5.62], [9.936, 7.334, 9.394], [4.711, 6.505, 7.269], [4.738, 1.544, 11.347], [7.852, 10.403, 7.534], [8.323, 2.071, 12.083], [9.651, 4.77, 6.164], [9.295, 4.494, 7.737], [0.684, 6.386, 9.111], [6.132, 10.405, 5.577], [3.072, 6.178, 5.334], [9.764, 4.794, 12.264], [4.128, 8.732, 5.804], [7.008, 7.414, 7.354], [8.808, 6.131, 5.83], [6.715, 4.896, 8.118], [2.352, 7.602, 7.4], [1.707, 0.154, 14.802], [8.712, 0.802, 5.178], [3.759, 9.0, 14.763], [2.51, 1.845, 7.489], [8.882, 0.881, 9.74], [7.336, 5.672, 11.948], [1.874, 3.08, 16.744], [8.764, 1.713, 23.561], [0.736, 8.804, 17.943], [8.869, -0.061, 19.474], [6.749, 6.812, 19.214], [3.908, 1.752, 14.496], [8.733, 3.463, 21.606], [2.265, 1.861, 19.568], [7.649, 8.99, 18.93], [1.079, 8.699, 23.634], [6.813, 3.472, 19.121], [9.715, 5.238, 20.017], [4.565, 3.474, 17.831], [4.888, 5.201, 22.09], [8.767, 8.705, 23.57], [8.731, 10.452, 21.614], [4.533, 6.852, 17.978], [6.008, 3.454, 21.794], [3.518, 1.705, 23.573], [8.736, 6.963, 21.605], [3.2, 4.587, 14.942], [0.763, 6.957, 21.805], [3.309, 3.558, 19.488], [5.827, 7.636, 13.599], [4.973, 10.387, 18.022], [3.519, 8.696, 23.561], [7.477, 6.954, 23.187], [4.714, 1.642, 19.958], [10.144, 5.209, 22.092], [9.996, 10.463, 17.785], [4.636, 8.704, 19.965], [7.472, 3.458, 23.187], [3.484, 6.934, 21.613], [8.797, 3.545, 19.422], [5.808, 1.807, 18.235], [10.144, 8.704, 22.104], [3.478, -0.042, 21.616], [3.479, 3.445, 21.607], [3.517, 5.192, 23.567], [10.144, 1.706, 22.099], [1.077, 1.707, 23.629], [1.074, 5.207, 23.625], [7.475, -0.044, 23.195], [5.856, 8.454, 18.205], [6.282, 1.943, 16.248], [0.756, 3.456, 21.808], [2.228, 10.452, 23.204], [6.328, 8.702, 23.618], [0.757, 10.454, 21.821], [8.769, 6.981, 19.346], [6.004, 5.191, 18.276], [6.323, 5.205, 23.616], [10.002, 8.696, 19.909], [8.764, 5.213, 23.557], [9.47, 5.211, 16.461], [3.297, 6.795, 19.534], [4.706, 5.132, 19.994], [2.106, 10.431, 17.908], [2.227, 6.948, 23.197], [6.738, 6.659, 15.016], [8.16, 5.25, 18.024], [4.887, 1.706, 22.096], [10.024, 7.074, 17.737], [6.325, 1.711, 23.62], [9.891, 1.777, 19.947], [6.509, 8.162, 16.31], [4.895, 8.7, 22.094], [3.396, 10.415, 19.416], [6.003, -0.045, 21.81], [8.725, 6.425, 15.091], [2.228, 3.452, 23.195], [6.009, 6.951, 21.796], [2.207, 5.16, 19.244], [1.383, 2.699, 14.188], [9.762, 3.22, 17.667], [5.983, 10.273, 14.531], [2.403, 0.996, 12.42], [2.15, 8.406, 19.326], [7.687, 1.219, 18.488], [0.365, 6.407, 13.435], [9.582, 2.772, 13.638], [5.899, 4.579, 13.734], [6.147, 9.223, 9.859], [9.612, 7.935, 12.775], [6.013, 5.268, 16.269], [8.426, 1.895, 16.413], [0.649, 5.009, 15.234], [1.728, 8.126, 13.64], [0.898, 1.706, 18.011], [4.956, 3.543, 15.361], [8.691, 3.723, 15.321], [3.791, 7.761, 12.956]]}, "run_times": ["melt and quench of 2 cells with the learned potential PET-MAD, 64 runs (163 atoms): 1,997 to 6,034 s each on 4 vCPUs (AMD EPYC, Intel Xeon).", "r²SCAN relaxation, 128 runs (163 atoms): 150 to 2,032 s each on 16 vCPUs (AMD EPYC, Intel Xeon).", "HSE06 single point, 4 runs (163 atoms): 460 to 1,134 s each on 16 vCPUs (AMD EPYC, Intel Xeon)."]}